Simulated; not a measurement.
{"formula": "CsTlCeF6", "space_group": "P312", "property": "spin–orbit splittings at the band edges", "method": {"name": "r²SCAN with spin–orbit coupling", "program": "dft", "known_error": "In our tests on 11 semiconductors with no atom heavier than tellurium, r²SCAN's split-off energies were typically 5% under the measured ones (in Carrier and Wei, arXiv:cond-mat/0403409), while its gaps are usually too narrow, and its spin splittings have had only one test against measurement (Sakano et al., arXiv:1205.3005)."}, "notes": ["The bands, and so the gap, were made self-consistent with spin–orbit coupling, with no atom moved.", "Coordinates of k are in the reciprocal axes of the conventional cell.", "The remaining notes are on the crystal's structure and ground state.", "Without spin–orbit coupling, the gap in r²SCAN of a halide of Tl or Pb is typically about 10% too narrow."], "values": {"r²SCAN_gap_without_the_coupling_eV": 2.37, "r²SCAN_gap_with_the_coupling_eV": 2.29, "valence_top_at": "near k = (0.33, 0.33, 0.42)", "conduction_bottom_at": "near k = (0.17, 0.17, 0.5)", "valence_spin_splitting_meV": 2, "conduction_spin_splitting_meV": 1}, "structure": {"cell": {"a": 6.857, "c": 5.517}, "sites": [["Cs", "1a", 0, 0, 0], ["Tl", "1d", "1/3", "2/3", 0.5], ["Ce", "1f", "2/3", "1/3", 0.5], ["F", "6l", 0.4035, 0.0626, 0.7113]], "relaxed_in": "r²SCAN", "starting_structure": "a calculated one from the Alexandria database"}, "ground_state": {"method": "r²SCAN", "program": "dft", "energy_above_hull_meV_per_atom": 64, "magnetic_order": "none"}, "notes_on_the_results": {"notes": ["Without the coupling, neither edge is a threefold level that lies clear of the other bands, so no split-off energy is given.", "Spins at the valence edge: the band's two branches lie 1.6 meV apart. The edge is a valley away from the k-points at which time reversal makes them meet, so it has no linear coefficient.", "Spins at the conduction edge: the band's two branches lie 1.0 meV apart. The edge is a valley away from the k-points at which time reversal makes them meet, so it has no linear coefficient."]}, "run_times": {"this_property": ["r²SCAN+SOC single point with band energies (9 atoms, 4×4×4 k-mesh, with a search for the band edges over many further k-points): 35 s on 16 vCPUs (Intel Xeon)."]}}